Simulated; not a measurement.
{"formula": "AlSb", "space_group": "F-43m", "property": "a dopant's or impurity's charge states, levels and formation energy", "of": {"defect": "Ta on Al's site"}, "series": ["Guests on Al's site in AlSb (F-43m)", "Ta on Al's site in different crystals"], "results": {"r²SCAN+rVV10": {"method": {"name": "r²SCAN+rVV10 supercell at one k-point, searched from several starting structures in PBEsol, corrected for its size, and set against HSE06's band edges, with the energies of the states that are stable or nearly so from a larger supercell of 128 atoms at four k-points", "program": "VASP 6.6.1 for the supercells and the alignment of the band edges, and our DFT code for the host's permittivities, gap in HSE06 and competing phases, with our own scripts for the search, the relaxations and the size correction", "known_error": "As it's run here, against 33 measured levels of 4d and 5d metals on a site (21 in Si or Ge), this method was 0.18 eV off on average, or 14% of the gap (35% at worst), and mostly too high, where guessing mid-gap is 26% off. Any that it didn't find in the gap (5) count as at its edge. That passed our mark. The tests of the method as it's run here weren't blind: the calculation, and our rules for which values count, were refined after results on those cases had been seen, though nothing was fitted to them. Formation energies were checked only for 8 interstitial 3d metals in Si, and were 0.43 eV (16%) from measured ones on average, and mostly too low.", "formation_energies": "They are VASP's, all raised by 0.03 eV, which is our DFT code's difference from it on single points at a charge of 0, each with its own elements. That is because VASP's PAW files here are lighter."}, "values": {"host_band_gap_in_HSE06_eV": 1.76, "stable_charges": [2, 1, 0, -1, -2], "further_charges_may_be_stable": true, "transition_levels": [{"charges": "+2/+1", "above_valence_band_eV": 0.09, "below_conduction_band_eV": 1.67}, {"charges": "+1/0", "above_valence_band_eV": 0.46, "below_conduction_band_eV": 1.3}, {"charges": "0/-1", "above_valence_band_eV": 1.65, "below_conduction_band_eV": 0.11}, {"charges": "-1/-2", "above_valence_band_eV": 1.71, "below_conduction_band_eV": 0.04}], "formation_energy_with_fermi_level_at_valence_band_top_eV": {"+2": 2.41, "+1": 2.5, "0": 2.95, "-1": 4.6, "-2": 6.31}, "formation_energy_with_fermi_level_in_mid_gap_eV": 2.95, "growth_for_these_energies": {"favours_the_defect": "most", "chemical_potentials_from_elements_at_0_K_eV": {"Ta": -0.37, "Al": -0.36}, "in_equilibrium_with": ["solid TaSb₂ from the Materials Project", "solid TaAl₃ from the Materials Project"]}, "unpaired_electrons": {"+2": 0, "+1": 1, "0": 2, "-1": 3, "-2": 2}, "capture_of_a_carrier": {"check_of_the_relaxation_energy": {"method": "r²SCAN+rVV10 in VASP, on its own structures, corrected for each cell's size", "in_the_first_supercell_at_one_k_point_eV": 0.09, "in_128_atoms_with_four_k_points_eV": 0.07}, "charge_before": 1, "captures": "electron", "zero_phonon_line_eV": 1.3, "relaxation_energy_eV": 0.09, "mean_phonon_energy_meV": null, "huang_rhys_factor": null, "classical_barrier_to_nonradiative_capture_eV": null, "emission_peak_if_radiative_eV": 1.2, "emission_width_at_300_K_eV": 0.16}}, "bader_charges": {"method": "Bader's partition of r²SCAN+rVV10's density in our DFT code, on VASP's structures and spins, in units of e. They are usually much smaller than formal charges.", "by_the_cell's_charge": {"+2": {"guest": 1.2, "atom_that_it_replaces": 1.84, "nearest_neighbours": [{"element": "Sb", "count": 4, "mean_charge": -1.4, "in_the_perfect_crystal": -1.84}]}, "+1": {"guest": 1.13, "atom_that_it_replaces": 1.84, "nearest_neighbours": [{"element": "Sb", "count": 4, "mean_charge": -1.52, "in_the_perfect_crystal": -1.84}]}, "0": {"guest": 1.01, "atom_that_it_replaces": 1.84, "nearest_neighbours": [{"element": "Sb", "count": 4, "mean_charge": -1.62, "in_the_perfect_crystal": -1.84}]}, "−1": {"guest": 0.68, "atom_that_it_replaces": 1.84, "nearest_neighbours": [{"element": "Al", "count": 3, "mean_charge": 1.66, "in_the_perfect_crystal": 1.84}, {"element": "Sb", "count": 6, "mean_charge": -1.65, "in_the_perfect_crystal": -1.84}]}, "−2": {"guest": 0.37, "atom_that_it_replaces": 1.84, "nearest_neighbours": [{"element": "Al", "count": 3, "mean_charge": 1.65, "in_the_perfect_crystal": 1.84}, {"element": "Sb", "count": 6, "mean_charge": -1.67, "in_the_perfect_crystal": -1.84}]}}}, "second_code": {"method": "Our DFT code repeated the stable states in r²SCAN+rVV10 as single points on VASP's structures and spins, with its own PAW files and its own energies of the elements. It then searched each for a lower electronic state, with the spin free and the atoms held. The structures, the band edges, any change in a larger supercell and any hydrogen-like estimate are taken from the first calculation, so those aren't checked.", "levels_above_valence_band": {"(+2/+1)": {"VASP_eV": 0.09, "dft_eV": 0.09, "difference_as_percent_of_the_gap": 0.2}, "(+1/0)": {"VASP_eV": 0.46, "dft_eV": 0.46, "difference_as_percent_of_the_gap": 0.0}, "(0/−1)": {"VASP_eV": 1.65, "dft_eV": 1.68, "difference_as_percent_of_the_gap": 1.9}, "(−1/−2)": {"VASP_eV": 1.71, "dft_eV": 1.72, "difference_as_percent_of_the_gap": 0.7}}, "formation_energy_from_the_elements_in_mid_gap": {"VASP_eV": 2.92, "dft_eV": 2.94, "difference_as_percent": 1.0}, "search_by_charge": {"+2": "It found no state more than 0.05 eV lower.", "+1": "It found no state more than 0.05 eV lower.", "0": "It found no state more than 0.05 eV lower.", "−1": "It found no state more than 0.05 eV lower.", "−2": "It found no state more than 0.05 eV lower."}}, "g0w0": {"method": "Our DFT code ran G₀W₀ from r²SCAN, without spin–orbit coupling, on the host's own cell, with a k-mesh of 4×4×4, and on the defect's closed shells, with the supercell's 54 sites and one k-point. A closed shell's quasiparticle gives the level with the atoms held, and our own code corrects that for the cell's size, taking its charge as a point. VASP's energy of the relaxation that follows is added where an electron leaves, and subtracted where one arrives. A level that takes several electrons at once is the mean of its steps. These levels weren't converged in the cell's size or checked against measurements, and a d or f level can depend strongly on the functional from which G₀W₀ starts.", "host's_gap_eV": 1.95, "levels": {"(+2/+1)": {"r²SCAN+rVV10's_level_as_percent_of_HSE06's_gap": 5, "G₀W₀'s_level_above_its_valence_band_eV": 0.23, "as_percent_of_its_gap": 12, "steps": [{"from_charge": 2, "to_charge": 1, "G₀W₀'s_level_with_the_atoms_held_eV": 0.28, "r²SCAN+rVV10's_relaxation_energy_eV": 0.09, "change_in_a_larger_supercell_eV": 0.04}]}}}}, "HSE06": {"method": {"name": "HSE06 supercell at one k-point, with the atoms relaxed from where r²SCAN+rVV10 left them after a search in PBEsol, and corrected for its size, with r²SCAN+rVV10's changes of energy in a larger supercell of 128 atoms at four k-points", "program": "Our DFT code, after the semilocal runs in VASP 6.6.1, with our own scripts for the search, the relaxations and the size correction", "known_error": "As it's run here, against 33 measured levels of 4d and 5d metals on a site (21 in Si or Ge), this method was 0.12 eV off on average, or 10% of the gap (32% at worst), and mostly too high, where guessing mid-gap is 26% off. Any that it didn't find in the gap (6) count as at its edge. That passed our mark. The tests of the method as it's run here weren't blind: the calculation, and our rules for which values count, were refined after results on those cases had been seen, though nothing was fitted to them."}, "values": {"host_band_gap_eV": 1.76, "stable_charges": [1, 0, -1, -2], "further_charges_may_be_stable": true, "transition_levels": [{"charges": "+1/0", "above_valence_band_eV": 0.34, "below_conduction_band_eV": 1.41}, {"charges": "0/-1", "above_valence_band_eV": 1.62, "below_conduction_band_eV": 0.13}, {"charges": "-1/-2", "above_valence_band_eV": 1.7, "below_conduction_band_eV": 0.06}], "capture_of_a_carrier": {"check_of_the_relaxation_energy": {"method": "r²SCAN+rVV10 in VASP, on its own structures, corrected for each cell's size", "in_the_first_supercell_at_one_k_point_eV": 0.09, "in_128_atoms_with_four_k_points_eV": 0.07}, "charge_before": 1, "captures": "electron", "zero_phonon_line_eV": 1.41, "relaxation_energy_eV": 0.09, "mean_phonon_energy_meV": null, "huang_rhys_factor": null, "classical_barrier_to_nonradiative_capture_eV": null, "emission_peak_if_radiative_eV": 1.32, "emission_width_at_300_K_eV": 0.16}}}, "DD-RSH-CAM": {"method": {"name": "DD-RSH-CAM supercell at one k-point, with the atoms relaxed from where r²SCAN+rVV10 left them after a search in PBEsol, and corrected for its size, with r²SCAN+rVV10's changes of energy in a larger supercell of 128 atoms at four k-points", "program": "Our DFT code, after the semilocal runs in VASP 6.6.1, with our own scripts for the search, the relaxations and the size correction", "known_error": "As it's run here, against 31 measured levels of 4d and 5d metals on a site (21 in Si or Ge), this method was 0.17 eV off on average, or 13% of the gap (32% at worst), and mostly too high, where guessing mid-gap is 25% off. Any that it didn't find in the gap (6) count as at its edge. That passed our mark. It gave no value for 2 more. The tests of the method as it's run here weren't blind: the calculation, and our rules for which values count, were refined after results on those cases had been seen, though nothing was fitted to them."}, "values": {"host_band_gap_eV": 1.79, "stable_charges": [1, 0, -1, -2], "further_charges_may_be_stable": true, "transition_levels": [{"charges": "+1/0", "above_valence_band_eV": 0.32, "below_conduction_band_eV": 1.47}, {"charges": "0/-1", "above_valence_band_eV": 1.53, "below_conduction_band_eV": 0.26}, {"charges": "-1/-2", "above_valence_band_eV": 1.71, "below_conduction_band_eV": 0.08}], "capture_of_a_carrier": {"check_of_the_relaxation_energy": {"method": "r²SCAN+rVV10 in VASP, on its own structures, corrected for each cell's size", "in_the_first_supercell_at_one_k_point_eV": 0.09, "in_128_atoms_with_four_k_points_eV": 0.07}, "charge_before": 1, "captures": "electron", "zero_phonon_line_eV": 1.47, "relaxation_energy_eV": 0.09, "mean_phonon_energy_meV": null, "huang_rhys_factor": null, "classical_barrier_to_nonradiative_capture_eV": null, "emission_peak_if_radiative_eV": 1.38, "emission_width_at_300_K_eV": 0.16}}}}, "agreement": "The functionals r²SCAN+rVV10, HSE06 and DD-RSH-CAM agree that this defect can turn positive (a donor level) or negative (an acceptor level), but not on its charges: in r²SCAN+rVV10 it is stable at a charge of +2, +1, 0, −1 and −2; in HSE06 and DD-RSH-CAM at +1, 0, −1 and −2. A level counts here however deep it is, and needn't dope the crystal. Further charges may be stable in each. Of the levels that can be compared, (0/−1) differs most: r²SCAN+rVV10, HSE06 and DD-RSH-CAM put it 94%, 92% and 85% of the way up their gaps, and differ by 9% of the gap. These results aren't independent: the hybrids start from r²SCAN+rVV10's structures and spins, or from each other's, and try no other charge, and r²SCAN+rVV10 takes HSE06's band edges.", "formation_energy_from_the_elements_in_mid_gap": {"about": "The guest comes from its element at 0 K, and any atom that it replaces returns to its own, so no compound limits their chemical potentials. The Fermi level is in the middle of HSE06's gap, and each method has its own lowest charge there. The elements have r²SCAN's structures and magnetic orders in each method, but for weak moments and moves worth under 0.05 eV, and any change that r²SCAN found in a larger supercell is added in each. Unless it's noted otherwise, the r²SCAN and rev-vdW-DF2 values are VASP's, shifted by our DFT code's difference from it on single points in r²SCAN. The HSE06 value comes from the same code and supercells as its levels, with no dispersion forces. The rev-vdW-DF2 value comes from single points in VASP on r²SCAN's structures and spins, at each charge within 0.5 eV of the lowest in r²SCAN. HSE06's and rev-vdW-DF2's formation energies haven't been checked against measurements. HSE06's value rests on elemental Ta, and a hybrid is poorly suited to a metal with partly filled d bands.", "r²SCAN+rVV10": {"program": "VASP, shifted towards our DFT code", "charge": 0, "energy_eV": 2.94}, "HSE06": {"program": "our DFT code", "charge": 0, "energy_eV": 2.95, "by_charge_with_fermi_level_at_valence_band_top_eV": {"+1": 2.61, "0": 2.95, "−1": 4.57, "−2": 6.27}}, "rev-vdW-DF2": {"program": "VASP, shifted towards our DFT code", "charge": 0, "energy_eV": 3.29}, "agreement": {"on_the_sign": "they agree", "spread_eV": 0.35, "spread_as_percent_of_the_mean_size": 11}}, "explaining_quantities": {"about": "These are for the first supercell, and the charges that came out stable, except those whose energy is only an estimate. Each functional relaxes from the last one's structure, and stops once it's predicted to gain under 8 meV more (16 in r²SCAN, after its first step), so distances may be a few hundredths of an Å off its own minimum, or still the last one's. One k-point can split bonds that should be equal, by as much as 6% for a soft centre in a narrow gap, and so a splitting of that size doesn't show a real distortion. A guest's move off its site may be false too. Orbitals are Kohn–Sham ones at the supercell's one k-point, which misses the band edges, and count from that functional's own valence-band top with no correction for the cell's charge, so they aren't transition levels. The nearest atoms needn't all be bonded.", "host_band_edges_on_r²SCAN+rVV10's_structure_with_the_mean_potentials_aligned": {"r²SCAN+rVV10": {"valence_band_top_eV": 0.0, "conduction_band_bottom_eV": 1.42}, "HSE06": {"valence_band_top_eV": -0.26, "conduction_band_bottom_eV": 1.49}}, "host_static_permittivity_in_r²SCAN_principal_values": [11.5, 11.5, 11.5], "r²SCAN+rVV10": {"moments_and_shares": "within VASP's atomic spheres", "nearest_atoms_of_the_replaced_atom_Å": {"Sb": [2.67, 2.67, 2.67, 2.67]}, "by_charge": {"+2": {"nearest_atoms_Å": {"Sb": [2.7, 2.7, 2.71, 2.71]}, "guest_off_its_site_Å": 0.1, "largest_move_of_a_host_atom_Å": 0.1, "the_cell's_moment_μB": 0, "highest_filled_orbital": {"eV": -0.27, "percent_on_the_guest": 5}, "lowest_empty_orbital": {"eV": 0.36, "percent_on_the_guest": 77}}, "+1": {"nearest_atoms_Å": {"Sb": [2.72, 2.72, 2.73, 2.73]}, "guest_off_its_site_Å": 0.1, "largest_move_of_a_host_atom_Å": 0.12, "the_cell's_moment_μB": 1, "moment_on_the_guest_μB": 0.7, "highest_filled_orbital": {"eV": 0.03, "percent_on_the_guest": 72}, "lowest_empty_orbital": {"eV": 0.46, "percent_on_the_guest": 78}}, "0": {"nearest_atoms_Å": {"Sb": [2.73, 2.73, 2.74, 2.75]}, "guest_off_its_site_Å": 0.05, "largest_move_of_a_host_atom_Å": 0.1, "the_cell's_moment_μB": 2, "moment_on_the_guest_μB": 1.24, "highest_filled_orbital": {"eV": 0.27, "percent_on_the_guest": 76}, "lowest_empty_orbital": {"eV": 1.36, "percent_on_the_guest": 59}}, "-1": {"nearest_atoms_Å": {"Al": [2.81, 2.85, 2.85], "Sb": [2.91, 2.91, 2.92, 3.09, 3.09, 3.1]}, "guest_off_its_site_Å": 2.52, "largest_move_of_a_host_atom_Å": 0.46, "the_cell's_moment_μB": 3, "moment_on_the_guest_μB": 1.51, "highest_filled_orbital": {"eV": 0.51, "percent_on_the_guest": 65}, "lowest_empty_orbital": {"eV": 1.31, "percent_on_the_guest": 56}}, "-2": {"nearest_atoms_Å": {"Al": [2.66, 2.82, 2.84], "Sb": [2.91, 2.91, 2.94, 3.05, 3.11, 3.12]}, "guest_off_its_site_Å": 2.57, "largest_move_of_a_host_atom_Å": 0.44, "the_cell's_moment_μB": 2, "moment_on_the_guest_μB": 1.02, "highest_filled_orbital": {"eV": 0.93, "percent_on_the_guest": 59}, "lowest_empty_orbital": {"eV": 1.46, "percent_on_the_guest": 53}}}}, "HSE06": {"moments_and_shares": "Hirshfeld's and Voronoi's, in our DFT code", "nearest_atoms_of_the_replaced_atom_Å": {"Sb": [2.67, 2.67, 2.67, 2.67]}, "by_charge": {"+1": {"nearest_atoms_Å": {"Sb": [2.71, 2.71, 2.72, 2.72]}, "guest_off_its_site_Å": 0.09, "largest_move_of_a_host_atom_Å": 0.1, "the_cell's_moment_μB": 1, "moment_on_the_guest_μB": 0.85, "highest_filled_orbital": {"eV": -0.17, "percent_on_the_guest": 45}, "lowest_empty_orbital": {"eV": 0.88, "percent_on_the_guest": 56}}, "0": {"nearest_atoms_Å": {"Sb": [2.72, 2.72, 2.73, 2.73]}, "guest_off_its_site_Å": 0.05, "largest_move_of_a_host_atom_Å": 0.08, "the_cell's_moment_μB": 2, "moment_on_the_guest_μB": 1.55, "highest_filled_orbital": {"eV": 0.14, "percent_on_the_guest": 53}, "lowest_empty_orbital": {"eV": 1.69, "percent_on_the_guest": 36}}, "-1": {"nearest_atoms_Å": {"Al": [2.82, 2.86, 2.86], "Sb": [2.91, 2.91, 2.91, 3.09, 3.09, 3.09]}, "guest_off_its_site_Å": 2.52, "largest_move_of_a_host_atom_Å": 0.45, "the_cell's_moment_μB": 3, "moment_on_the_guest_μB": 1.87, "highest_filled_orbital": {"eV": 0.48, "percent_on_the_guest": 39}, "lowest_empty_orbital": {"eV": 1.72, "percent_on_the_guest": 26}}, "-2": {"no_atom_moved_in_this_functional": true, "nearest_atoms_Å": {"Al": [2.66, 2.82, 2.84], "Sb": [2.91, 2.91, 2.94, 3.05, 3.11, 3.12]}, "guest_off_its_site_Å": 2.57, "largest_move_of_a_host_atom_Å": 0.44, "the_cell's_moment_μB": 2, "moment_on_the_guest_μB": 1.26, "highest_filled_orbital": {"eV": 1.0, "percent_on_the_guest": 33}, "lowest_empty_orbital": {"eV": 1.86, "percent_on_the_guest": 25}}}}, "DD-RSH-CAM": {"moments_and_shares": "Hirshfeld's and Voronoi's, in our DFT code", "nearest_atoms_of_the_replaced_atom_Å": {"Sb": [2.67, 2.67, 2.67, 2.67]}, "by_charge": {"+1": {"nearest_atoms_Å": {"Sb": [2.71, 2.71, 2.72, 2.72]}, "guest_off_its_site_Å": 0.1, "largest_move_of_a_host_atom_Å": 0.11, "the_cell's_moment_μB": 1, "moment_on_the_guest_μB": 0.87, "highest_filled_orbital": {"eV": -0.24, "percent_on_the_guest": 32}, "lowest_empty_orbital": {"eV": 0.94, "percent_on_the_guest": 55}}, "0": {"nearest_atoms_Å": {"Sb": [2.72, 2.72, 2.73, 2.74]}, "guest_off_its_site_Å": 0.05, "largest_move_of_a_host_atom_Å": 0.09, "the_cell's_moment_μB": 2, "moment_on_the_guest_μB": 1.57, "highest_filled_orbital": {"eV": 0.02, "percent_on_the_guest": 51}, "lowest_empty_orbital": {"eV": 1.75, "percent_on_the_guest": 35}}, "-1": {"no_atom_moved_in_this_functional": true, "nearest_atoms_Å": {"Al": [2.81, 2.85, 2.85], "Sb": [2.91, 2.91, 2.92, 3.09, 3.09, 3.1]}, "guest_off_its_site_Å": 2.52, "largest_move_of_a_host_atom_Å": 0.46, "the_cell's_moment_μB": 3, "moment_on_the_guest_μB": 1.88, "highest_filled_orbital": {"eV": 0.4, "percent_on_the_guest": 35}, "lowest_empty_orbital": {"eV": 1.75, "percent_on_the_guest": 25}}, "-2": {"no_atom_moved_in_this_functional": true, "nearest_atoms_Å": {"Al": [2.66, 2.82, 2.84], "Sb": [2.91, 2.91, 2.94, 3.05, 3.11, 3.12]}, "guest_off_its_site_Å": 2.57, "largest_move_of_a_host_atom_Å": 0.44, "the_cell's_moment_μB": 2, "moment_on_the_guest_μB": 1.29, "highest_filled_orbital": {"eV": 0.97, "percent_on_the_guest": 32}, "lowest_empty_orbital": {"eV": 1.91, "percent_on_the_guest": 23}}}}}, "structure": {"host": {"relaxed_in": "r²SCAN+rVV10", "relaxed_by": "our DFT code", "cell": {"a": 6.158}, "sites": [["Al", "4a", 0, 0, 0], ["Sb", "4c", 0.25, 0.25, 0.25]], "starting_structure": "a measured one from the Crystallography Open Database"}, "defect_in_r²SCAN+rVV10": {"supercell_vectors_Å": [[9.237, 0.0, -9.237], [0.0, 9.237, -9.237], [9.237, 9.237, 0.0]], "the_16_nearest_atoms_from_the_guest_by_charge_Å": {"+2": [["Sb", 1.52, 1.64, 1.51], ["Sb", -1.51, 1.66, -1.5], ["Sb", -1.59, -1.47, 1.62], ["Sb", 1.63, -1.47, -1.58], ["Al", -3.11, -3.01, -0.03], ["Al", -0.03, -3.01, -3.11], ["Al", 0.07, -3.01, 3.15], ["Al", 3.15, -3.01, 0.07], ["Al", -3.09, 0.08, -3.09], ["Al", 3.13, 0.08, 3.12], ["Al", 3.14, 0.18, -3.11], ["Al", -3.11, 0.18, 3.14], ["Al", 0.07, 3.22, -3.09], ["Al", -3.1, 3.22, 0.07], ["Al", -0.03, 3.21, 3.12], ["Al", 3.13, 3.22, -0.04]], "+1": [["Sb", -1.62, -1.51, 1.59], ["Sb", 1.65, -1.5, -1.57], ["Sb", 1.54, 1.66, 1.52], ["Sb", -1.53, 1.68, -1.52], ["Al", -0.01, -3.01, -3.1], ["Al", 0.04, -3.01, 3.11], ["Al", -3.13, -3.04, -0.02], ["Al", -3.08, 0.09, -3.08], ["Al", 3.15, -3.03, 0.05], ["Al", 3.1, 0.09, 3.1], ["Al", -3.1, 0.14, 3.12], ["Al", 3.13, 0.14, -3.1], ["Al", -3.08, 3.2, 0.05], ["Al", 0.04, 3.2, -3.09], ["Al", 3.1, 3.19, -0.03], ["Al", -0.01, 3.19, 3.11]], "0": [["Sb", -1.59, -1.55, 1.59], ["Sb", 1.6, -1.55, -1.58], ["Sb", -1.57, 1.62, -1.56], ["Sb", 1.57, 1.62, 1.57], ["Al", -3.1, -3.06, -0.01], ["Al", 0.0, -3.06, -3.1], ["Al", 0.01, -3.06, 3.11], ["Al", 3.1, -3.06, 0.02], ["Al", -3.09, 0.05, -3.09], ["Al", 3.09, 0.06, -3.09], ["Al", -3.09, 0.06, 3.1], ["Al", 3.1, 0.06, 3.1], ["Al", 0.01, 3.14, -3.08], ["Al", -3.09, 3.14, 0.02], ["Al", 0.0, 3.14, 3.09], ["Al", 3.09, 3.14, -0.01]], "-1": [["Al", -1.58, 1.7, -1.58], ["Al", -1.66, -1.64, 1.63], ["Al", 1.64, -1.63, -1.66], ["Sb", 2.91, 0.02, -0.01], ["Sb", -0.02, 0.01, 2.91], ["Sb", 0.13, 2.91, 0.13], ["Sb", -0.07, -3.09, -0.07], ["Sb", -3.09, -0.04, -0.06], ["Sb", -0.06, -0.04, -3.1], ["Sb", 2.72, 2.77, 2.71], ["Al", 4.5, -1.59, 1.41], ["Al", 1.41, -1.59, 4.5], ["Al", 1.43, 4.51, -1.58], ["Al", -1.58, 4.51, 1.43], ["Al", 4.5, 1.44, -1.61], ["Al", -1.62, 1.44, 4.5]], "-2": [["Al", -1.48, 1.64, -1.48], ["Al", -1.66, -1.59, 1.64], ["Al", 1.66, -1.6, -1.65], ["Sb", 2.91, 0.04, 0.03], ["Sb", 0.03, 0.04, 2.91], ["Sb", 0.23, 2.92, 0.22], ["Sb", -0.03, -3.05, -0.04], ["Sb", 0.01, -0.03, -3.11], ["Sb", -3.12, -0.02, -0.01], ["Sb", 2.77, 2.78, 2.76], ["Al", -1.54, 4.5, 1.43], ["Al", 1.44, 4.5, -1.54], ["Al", -1.58, 1.44, 4.5], ["Al", 4.51, 1.44, -1.58], ["Al", 1.43, -1.56, 4.52], ["Al", 4.52, -1.56, 1.43]]}}}, "notes": {"on all the methods": ["Charges from +2 to −2 were calculated, in a supercell of 54 atoms whose images lie 13.1 Å apart. There, at one mean-value k-point, away from Γ, VASP relaxed 56 defect structures with PBEsol, and then, with r²SCAN+rVV10, the best at each charge that the defect held. A relaxation stops, often at its first step in the second functional, once it is predicted to gain under 4 meV more in the first or 8 meV in the second (16 after its first step), and that gain is counted. One that runs out of steps may have up to 50 meV left. The size correction (after Kumagai and Oba) uses a static permittivity of 11.5. Of the structures in PBEsol, 28 began from random distortions, at charges of +2, +1, 0, −1 and −2. Where PBEsol left other forms near the best there, the lowest few were relaxed in r²SCAN+rVV10 too. Last, four in PBEsol began from the best structure of a nearby charge. That stage, with its finds carried to nearby charges, lowered the first supercell's own state by 0.06 eV at −1 and 0.55 eV at −2.", "At a charge of −1 and −2 it has moved so far that it is really an interstitial beside a vacancy.", "Only the nearest neighbours are listed, so longer bonds may be left out.", "Every value leaves out spin–orbit coupling, which in r²SCAN+rVV10 narrows the host's gap by 0.21 eV (14%). It is strong in the 5d shell of Ta, so any level or spin that involves that shell is less sure.", "The host was relaxed with its symmetry kept. On a coarser k-mesh that both codes took, VASP's gap with the supercell's PAW files differs from our DFT code's in HSE06 by +0.052 eV (+3.0%), and in DD-RSH-CAM by +0.204 eV (+11.4%). The conduction-band bottom is set by our DFT code's gap, so depths below it from VASP's cells would change by as much against VASP's own.", "DD-RSH-CAM's share of exact exchange comes from the electronic permittivity in r²SCAN, and wasn't made self-consistent. Fitted to the screening in the random-phase approximation on r²SCAN's bands, its inverse range is 1.14 Å⁻¹.", "The search can still miss a lower structure. In 91 settled defects of a random sample, twelve further random starting structures at each charge that they held lowered the least energy at some Fermi level by over 0.1 eV in 11, in r²SCAN's first supercell. The median of those falls was 0.4 eV (17% of the gap), and the largest 1.9 eV. Counting unstable charges too, 27 of 424 states fell by over 0.1 eV. This record's values include no such further random structures.", "At a charge of −1, the stage with random starts replaced the search's earlier state, for a gain of under 0.5 eV. That earlier state didn't go on to any larger supercell or hybrid, where it could be the lower. ", "To scale any error here, 0.1 eV is 5.7% of this crystal's gap in HSE06. The tests and other runs of ours that the methods' notes cite mostly used earlier builds of the programs."], "on r²SCAN+rVV10": ["Aligned by the mean electrostatic potential, HSE06's valence-band top lies 0.26 eV below r²SCAN+rVV10's, and its conduction-band bottom 0.07 eV above r²SCAN+rVV10's, whose gap is 1.42 eV with the supercell's settings. Unless it is said below, a deep level stays put while those edges move, so its depth changes by that edge's shift.", "With r²SCAN+rVV10, VASP also relaxed the states that are stable or nearly so in a larger supercell, of 128 atoms whose images lie 17.4 Å apart, and corrected them likewise. That changed their energies by −0.01 eV at +2, +0.03 eV at +1, +0.01 eV at 0, +0.05 eV at −1 and +0.02 eV at −2. In that cell they and the perfect crystal were last relaxed with four k-points in place of one, which by itself changed their energies by up to 0.05 eV. The results include those changes, while the structures and the relaxation that follows a capture are the first cell's. Any other charge takes the change of the nearest one that was repeated. Counting from the valence-band top, the first cell alone gave (+2/+1) at 0.05 eV; (+1/0) at 0.47 eV; (0/−1) at 1.61 eV; (−1/−2) at 1.74 eV.", "At a charge of +2, it has 4 Sb at 2.70 Å, where Al had 4 Sb at 2.67 Å. At a charge of +1, with one unpaired electron and 82% of the atoms' spin on one Ta, it has 4 Sb at 2.73 Å, where Al had 4 Sb at 2.67 Å. At a charge of 0, with two unpaired electrons and 84% of the atoms' spin on one Ta, it has 4 Sb at 2.74 Å, where Al had 4 Sb at 2.67 Å. At a charge of −1, with three unpaired electrons and 88% of the atoms' spin on one Ta, it has 3 Al at 2.81 to 2.85 Å and 6 Sb at 2.91 to 3.10 Å, where Al had 4 Sb at 2.67 Å (of which 1 Sb is now 4.73 Å away), and lies 2.5 Å off the site. At a charge of −2, with two unpaired electrons and 85% of the atoms' spin on one Ta, it has 3 Al at 2.66 to 2.84 Å and 6 Sb at 2.91 to 3.12 Å, where Al had 4 Sb at 2.67 Å (of which 1 Sb is now 4.80 Å away), and lies 2.6 Å off the site.", "At a charge of +1 the defect can capture an electron from the conduction-band bottom, which frees 1.30 eV. The atoms then move, by 1.5 amu^½ Å in mass-weighted distance, and give 0.09 eV to phonons, so the emission peaks at 1.20 eV. They relax too little within the cell for the phonons' energy to be told from noise, but by a classical estimate the band is 0.16 eV wide at half its height at 300 K. As it came, that energy is 33 meV, for a Huang–Rhys factor of 2.8, which is only for information. The two states' parabolas cross 3.8 eV up, which is the classical barrier to capture without light. Any error in HSE06's gap passes into these energies. This isn't the light of a transition within Ta's own d or f shells, which wasn't calculated. With so little relaxation the barrier can't be told from noise either. In our tests of an earlier version of this method in GaN, emission peaks were 0.15 to 0.9 eV too low, or 4 to 26% of its gap.", "Where Ta has a partly filled d or f shell, its levels are less sure, since r²SCAN misplaces such a shell. That near the valence-band top, and at so high a charge, (+2/+1) may not lie in the gap at all, given the error of the correction for the cell's size. That near the conduction-band bottom, and at so high a charge, (−1/−2) may not lie in the gap at all, given the error of the correction for the cell's size. The search stops at a charge of −2, though the defect may have room for more electrons. So a level may be missing, and the formation energy too high where the Fermi level is high.", "The level (+2/+1) lies inside r²SCAN's own valence band, and would leave the gap if it moved with that edge to HSE06's. The level (−1/−2) lies inside r²SCAN's own conduction band, and would leave the gap if it moved with that edge to HSE06's. The charge −1 is stable by only 0.03 eV, which is within this method's error, so it may not be stable at all.", "The chemical potentials rest on energies at 0 K in r²SCAN+rVV10, by our DFT code, of the elements, the host and any competing phases, each relaxed within its symmetry and searched for lower magnetic states in small cells. Those phases were picked from lists of known and predicted crystals by earlier calculations and learned potentials' estimates, so one may have been missed. Unmeasured cells that seem to be only the host with a little of the guest weren't counted."], "on HSE06": ["Our DFT code then relaxed the perfect cell and six of the defect's structures in HSE06, on the same lattice but without dispersion forces. The perfect cell's atoms hardly moved. The valence-band top is the perfect cell's highest level, moved by HSE06's step from its k-point to the true top, and the gap of 1.8 eV is HSE06's by our DFT code.", "At each structure's end our DFT code searched for a lower electronic state, with the net spin free. The atoms were held in that search, so it can miss a state that is lower only once they have moved. For the states that count it found none more than 0.03 eV lower.", "With r²SCAN+rVV10, VASP also relaxed the states that are stable or nearly so in a larger supercell, of 128 atoms whose images lie 17.4 Å apart, and corrected them likewise. That changed their energies by −0.01 eV at +2, +0.03 eV at +1, +0.01 eV at 0, +0.05 eV at −1 and +0.02 eV at −2. In that cell they and the perfect crystal were last relaxed with four k-points in place of one, which by itself changed their energies by up to 0.05 eV. HSE06 wasn't run in that cell, and its energies at those charges are given the same changes. Any other charge takes the change of the nearest one that was repeated.", "As the Fermi level rises through the gap, the defect's charge goes from +1 to 0, then −1, then −2. (+1/0) lies 0.34 eV above the valence-band top and 1.41 eV below the conduction-band bottom. (0/−1) lies 1.62 eV above the valence-band top and 0.13 eV below the conduction-band bottom. (−1/−2) lies 1.70 eV above the valence-band top and 0.06 eV below the conduction-band bottom.", "Counting from the valence-band top, the study from r²SCAN+rVV10's energies, in the same gap, has (+2/+1) at 0.09 eV; (+1/0) at 0.46 eV; (0/−1) at 1.65 eV; (−1/−2) at 1.71 eV.", "At a charge of +1, with one unpaired electron and 83% of the atoms' spin on one Ta, it has 4 Sb at 2.71 Å, where Al had 4 Sb at 2.67 Å. At a charge of 0, with two unpaired electrons and 77% of the atoms' spin on one Ta, it has 4 Sb at 2.72 Å, where Al had 4 Sb at 2.67 Å. At a charge of −1, with three unpaired electrons and 62% of the atoms' spin on one Ta, it has 3 Al at 2.82 to 2.86 Å and 6 Sb at 2.91 to 3.09 Å, where Al had 4 Sb at 2.67 Å (of which 1 Sb is now 4.74 Å away), and lies 2.5 Å off the site. At a charge of −2, with two unpaired electrons and 63% of the atoms' spin on one Ta, it has 3 Al at 2.66 to 2.84 Å and 6 Sb at 2.91 to 3.12 Å, where Al had 4 Sb at 2.67 Å (of which 1 Sb is now 4.80 Å away), and lies 2.6 Å off the site.", "The defect's own relaxation in HSE06 gained 0.00 eV at +2, 0.00 eV at +1, 0.00 eV at 0, 0.01 eV at −1 and 0.00 eV at −2.", "At a charge of +1 the defect can capture an electron from the conduction-band bottom, which frees 1.41 eV. The atoms then move, by 1.5 amu^½ Å in mass-weighted distance, and give 0.09 eV to phonons, so the emission peaks at 1.32 eV. They relax too little within the cell for the phonons' energy to be told from noise, but by a classical estimate the band is 0.16 eV wide at half its height at 300 K. As it came, that energy is 33 meV, for a Huang–Rhys factor of 2.8, which is only for information. The two states' parabolas cross 4.7 eV up, which is the classical barrier to capture without light. Any error in HSE06's gap passes into these energies. This isn't the light of a transition within Ta's own d or f shells, which wasn't calculated. With so little relaxation the barrier can't be told from noise either. This hybrid's light, as it's calculated here, wasn't checked against measurement.", "Where Ta has a partly filled d or f shell, its levels are less sure, since its starting structures and spins come from semilocal functionals, and a hybrid too can misplace such a shell. That near the conduction-band bottom, and at so high a charge, (−1/−2) may not lie in the gap at all, given the error of the correction for the cell's size. The search stops at a charge of −2, though the defect may have room for more electrons. So a level may be missing where the Fermi level is high.", "The charge −1 is stable by only 0.04 eV, which is within this method's error, so it may not be stable at all."], "on DD-RSH-CAM": ["Our DFT code then relaxed the perfect cell and six of the defect's structures in DD-RSH-CAM, on the same lattice but without dispersion forces. The perfect cell's atoms hardly moved. The valence-band top is the perfect cell's highest level, moved by DD-RSH-CAM's step from its k-point to the true top, and the gap of 1.8 eV is DD-RSH-CAM's by our DFT code. DD-RSH-CAM's share of exact exchange falls from 100% at short range to 10% at long range, which is the inverse of the crystal's electronic permittivity, and is half way between at 0.4 Å.", "At each structure's end our DFT code searched for a lower electronic state, with the net spin free. The atoms were held in that search, so it can miss a state that is lower only once they have moved. For the states that count it found none more than 0.03 eV lower.", "With r²SCAN+rVV10, VASP also relaxed the states that are stable or nearly so in a larger supercell, of 128 atoms whose images lie 17.4 Å apart, and corrected them likewise. That changed their energies by −0.01 eV at +2, +0.03 eV at +1, +0.01 eV at 0, +0.05 eV at −1 and +0.02 eV at −2. In that cell they and the perfect crystal were last relaxed with four k-points in place of one, which by itself changed their energies by up to 0.05 eV. DD-RSH-CAM wasn't run in that cell, and its energies at those charges are given the same changes. Any other charge takes the change of the nearest one that was repeated.", "As the Fermi level rises through the gap, the defect's charge goes from +1 to 0, then −1, then −2. (+1/0) lies 0.32 eV above the valence-band top and 1.47 eV below the conduction-band bottom. (0/−1) lies 1.53 eV above the valence-band top and 0.26 eV below the conduction-band bottom. (−1/−2) lies 1.71 eV above the valence-band top and 0.08 eV below the conduction-band bottom.", "Counting from the valence-band top, the study from r²SCAN+rVV10's energies, in HSE06's gap of 1.8 eV, has (+2/+1) at 0.09 eV; (+1/0) at 0.46 eV; (0/−1) at 1.65 eV; (−1/−2) at 1.71 eV. That puts (+2/+1) 1.67 eV, (+1/0) 1.30 eV, (0/−1) 0.11 eV and (−1/−2) 0.04 eV below HSE06's conduction-band bottom.", "At a charge of +1, with one unpaired electron and 85% of the atoms' spin on one Ta, it has 4 Sb at 2.71 Å, where Al had 4 Sb at 2.67 Å. At a charge of 0, with two unpaired electrons and 79% of the atoms' spin on one Ta, it has 4 Sb at 2.73 Å, where Al had 4 Sb at 2.67 Å. At a charge of −1, with three unpaired electrons and 63% of the atoms' spin on one Ta, it has 3 Al at 2.81 to 2.85 Å and 6 Sb at 2.91 to 3.10 Å, where Al had 4 Sb at 2.67 Å (of which 1 Sb is now 4.73 Å away), and lies 2.5 Å off the site. At a charge of −2, with two unpaired electrons and 64% of the atoms' spin on one Ta, it has 3 Al at 2.66 to 2.84 Å and 6 Sb at 2.91 to 3.12 Å, where Al had 4 Sb at 2.67 Å (of which 1 Sb is now 4.80 Å away), and lies 2.6 Å off the site.", "The defect's own relaxation in DD-RSH-CAM gained 0.00 eV at +2, 0.00 eV at +1, 0.00 eV at 0, 0.00 eV at −1 and 0.00 eV at −2.", "At a charge of +1 the defect can capture an electron from the conduction-band bottom, which frees 1.47 eV. The atoms then move, by 1.5 amu^½ Å in mass-weighted distance, and give 0.09 eV to phonons, so the emission peaks at 1.38 eV. They relax too little within the cell for the phonons' energy to be told from noise, but by a classical estimate the band is 0.16 eV wide at half its height at 300 K. As it came, that energy is 33 meV, for a Huang–Rhys factor of 2.8, which is only for information. The two states' parabolas cross 5.1 eV up, which is the classical barrier to capture without light. Any error in DD-RSH-CAM's gap passes into these energies. This isn't the light of a transition within Ta's own d or f shells, which wasn't calculated. With so little relaxation the barrier can't be told from noise either. This hybrid's light, as it's calculated here, wasn't checked against measurement.", "Where Ta has a partly filled d or f shell, its levels are less sure, since its starting structures and spins come from semilocal functionals, and a hybrid too can misplace such a shell. That near the conduction-band bottom, and at so high a charge, (−1/−2) may not lie in the gap at all, given the error of the correction for the cell's size. The search stops at a charge of −2, though the defect may have room for more electrons. So a level may be missing where the Fermi level is high.", "The charge −1 is stable by only 0.09 eV, which is within this method's error, so it may not be stable at all."]}, "run_times": ["HSE06 single point, with a search for lower states, in our DFT code (54 atoms): 125 s on 8 vCPUs (AMD EPYC).", "HSE06 relaxation, with a search for lower states, in our DFT code (54 atoms): 87 s on 8 vCPUs (AMD EPYC).", "HSE06 band edges of the host in our DFT code (2 atoms): 5 s on 16 vCPUs (AMD EPYC).", "HSE06 relaxation, with a search for lower states, in our DFT code, 6 runs (54 atoms): 13 to 34 s each on one H200.", "DD-RSH-CAM single point, with a search for lower states, in our DFT code (54 atoms): 146 s on 8 vCPUs (AMD EPYC).", "DD-RSH-CAM relaxation, with a search for lower states, in our DFT code (54 atoms): 109 s on 8 vCPUs (AMD EPYC).", "DD-RSH-CAM band edges of the host in our DFT code (2 atoms): 6 s on 16 vCPUs (AMD EPYC).", "DD-RSH-CAM relaxation, with a search for lower states, in our DFT code, 6 runs (54 atoms): 21 to 42 s each on one H200.", "HSE06 single point, with a search for lower states, in our DFT code (54 atoms): 12 s on one H200.", "DD-RSH-CAM single point, with a search for lower states, in our DFT code (54 atoms): 19 s on one H200.", "HSE06 single point of a reference in our DFT code, 2 runs (1 atoms): 11 to 13 s each on 8 vCPUs (AMD EPYC).", "r²SCAN+rVV10 single point, with a search for lower states, in our DFT code, 6 runs (54 atoms): 59 to 140 s each on 8 vCPUs (AMD EPYC, Intel Xeon).", "r²SCAN+rVV10 single point of a reference in our DFT code, 2 runs (1 atoms): 3 to 6 s each on 8 vCPUs (AMD EPYC, Intel Xeon).", "G₀W₀ of the host in our DFT code (2 atoms): 10 s on 16 vCPUs (Intel Xeon).", "G₀W₀ of a doped supercell in our DFT code (54 atoms): 100 s on 16 vCPUs (Intel Xeon)."]}